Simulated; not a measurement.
{"film": "RhAl", "face": "RhAl(110)", "precursor": "RhH(PF3)4", "co_reactants": ["AlCl3", "H2"], "about": "A calculated cycle of thermal atomic layer deposition (ALD), in growth on one face of the film itself, so it says nothing of nucleation on another material. Its values are calculated, and use a measurement only where they say so. The precursor and the process may never have been tried, and volatility wasn't calculated. * marks an adsorbed species, (g) a gas and (s) a solid. Formulas show which atoms are joined, and no multiple bonds.", "caveat": "In rev-vdW-DF2's tests of this slab with Cl, CO and an adatom, a finer k-mesh than the energies' moved an energy of adsorption by up to 0.04 eV (2.3%), a wider cell (where the site was the same) by 0.009 eV (0.5%), and more held layers by 0.06 eV (3.7%), where the percentages are of those energies' mean size.", "series": ["Thermal ALD on RhAl(110) with AlCl3 and then H2, in which the metal's precursor changes", "Thermal ALD on RhAl(110) from RhH(PF3)4, in which the co-reactant changes", "Thermal ALD from RhH(PF3)4 and AlCl3 and then H2, in which the film or its face changes"], "conditions": "RhH(PF3)4 at 10 Pa for 2 s, then AlCl3 at 100 Pa for 10 s, then H2 at 100 Pa for 10 s, each followed by 5 s in vacuum. Single AlCl3 units are in equilibrium with larger molecules, which are taken to land as such units with no barrier.", "method": {"slab": "The slab was cut from the crystal at rev-vdW-DF2's lattice (a = 2.990 Å), and is 6.4 Å thick, with its lowest 50% of atoms held and Al and Rh outermost. In rev-vdW-DF2 it had the lowest surface energy of 8 endings of 5 low-index faces that aren't polar, each in its smallest cell, at chemical potentials midway between those of the film's equilibria with its two neighbouring solids.", "dft": "Plane-wave PAW DFT in our DFT code. Each adsorbed fragment and each step was calculated alone on a slab about 11 to 14 Å wide. Learned potentials proposed poses and paths, and rev-vdW-DF2 gave the structures and the adsorbates' harmonic vibrations. r²SCAN+rVV10, optB88-vdW and RPBE are single points on those. optB88-vdW is close kin to rev-vdW-DF2, so their agreement shows little. RPBE has no dispersion, and can leave a molecule unbound on those structures, which acts as a false barrier to its landing, so its kinetics means little for bulky precursors.", "network": "The steps were listed by rule: the loss of each ligand, the scissions of small fragments, chosen transfers of H and of ligands, and the ways to volatile products. A step outside that list may be faster. A metal complex or silane that any of our cycles doses is taken only in the pose in which it lands, even where a step makes it on the face. Some have a form that is lower by 0.2 to about 2 eV, so such a step can be far too slow. The co-reactant by itself runs on all this cycle's steps, which depend on the precursor's ligands, so its own deposit, and whether growth counts as self-limited, can differ greatly between cycles on one face.", "rates": "Harmonic transition-state theory, on the adsorbates' own modes less a saddle's lowest, with those under 50 cm⁻¹ raised to that, and ideal gases with their full entropy. There's no tunnelling, and equivalent paths count once. Diffusion and a molecule's landing in its adsorbed state are assumed to have no barrier. An atom joins or leaves a solid, with no barrier, as a bare adatom. On a flat face a lone one usually lies well above the solid, so the last ligand may leave more easily at a real step or island. A metal atom can also do so with one of the face's O, as at a kink, and in a further run with one halogen. Either can give etching, which may or may not be real. Where DFT's layers of a compound film's own elements, or of Al or Zn, gather into islands, atoms also pass straight between those and the solids, which can speed etching as well as growth, though a step's values are a lone adatom's. Other atoms first have to leave theirs.", "simulation": "Our own mean-field rate equations, with 15 sites a nm² and nothing fitted to measurements, ran from the clean face for up to 100 cycles. Residues can go on building up for thousands, so even a growth that isn't marked as still changing may later fall, or stop. By-products never return, one with a metal, Si or B but no C or H leaves no faster than its vapour pressure in that functional allows (where it isn't also a reactant, and the calculated solids and 100 Pa of O2 can make it up; RPBE's is often many powers of ten above the others', and can give false etching), and the face keeps its structure. In a cycle, residues stay on top and block the face, and a solid that their chemical potentials favour is only noted. The precursor was also run by itself, on the steps that all its cycles on this face share, and once more with its metal's carbides, nitrides, oxides and phosphides free to grow and one atomic layer of the film within reach. Any carbon of its own can also become graphite, with no barrier, in a third such run, and in no other. In those three its own O, and its N except on a nitride, are crowded as its other fragments are. No other solid has a surface of its own, so the model can miss the growth of an oxide that ends a real window. The cycles ended sooner only where they repeated exactly, or were very slow to integrate. Any others are marked as still changing if their deposit varied by over 5% plus 0.005 atoms a nm² in the last 30, unless they swing. A swing's mean can depend on the time steps. The metal and each calculated compound of the film's two elements can grow, with no barrier to nucleation or to mixing, though a bare metal atom reaches a compound only through its pure solid, and one atomic layer of the earlier film can react in each cycle, or in the whole of a reactant's run by itself. Many windows rest on that depth. Bare foreign adatoms that are under 1e-20 a site name no solid, unless the face also holds islands of them, or bare carbon chains. A gas whose solids weren't calculated is assumed to have another halide's vapour pressure: RhCl3 takes RhI3's. In rev-vdW-DF2 at 300 °C, 37 pairs of one metal's like chlorides, bromides and iodides, of which at least one was under 100 Pa, differed by a mean 0.8 powers of ten (6% of the free energy of vaporisation), and Mo's and Rh's fluorides by up to 4.", "crowding": "A fragment's binding weakens as in DFT's layers of it, or of one with the same two or more atoms other than H, and steeply beyond the densest, which a small cell can make too sharp for a large ligand. Any other, and NH3, is raised by the layer's spreading pressure times its van der Waals footprint, and if it's volatile by at most its binding. Any attraction in DFT's layers is left out, unless single atoms gather into islands. A gas with a calculated vapour pressure counts as volatile above 1e-4 Pa, a sharp switch that can itself start or stop the growth. Only this cycle's own layers lend their curves, so another cycle on this face may crowd the same fragment differently. A molecule that may lie on top of the layer takes almost no room, so one that evaporates slowly can pile up past a layer. A metal complex's saddle is raised as its reactants are, and any other by the mean of its two sides. There are no hydrogen bonds between unlike species, so NH3 and H2O are hindered too much. In 5678 of our rev-vdW-DF2 calculations of a fragment or a saddle in a layer of another, made after this rule was chosen, the mean rise was 0.52 eV, and 0.80 eV by this rule, whose mean error was 0.50 eV (77% of the rises' mean size). 40% of those layers were of O, CO, Cl or F, and 75% on pure metals. A full layer can jam, since a step's products need their whole size in it, which can give a false lack of growth. Growth can be very sensitive to those sizes: making one residue 7% smaller cut one cycle's a hundredfold, and giving fragments that differ only in H their own sizes, in place of one, moved some onsets by over 200 K, in several functionals alike. The model also assumes that H crowds only H, that bare metal atoms crowd only each other, that a co-reactant's own O, N, halogen, Si, B, Al or Zn species crowd only each other (but for O beside a halide or oxide precursor), and that all the rest crowd each other. In DFT's layers those groups do crowd each other. The assumption stands in for a real layer's defects and for reactions on top of it, so the groups' amounts can add up to more than a real face holds. One further run has a single group."}, "checks_against_measurements": ["This model missed our pass mark against published processes (70% of each outcome right, and temperatures within 50 K, better than guessing their median and 75% in order). So did an earlier version, whose cases guided its changes. It ran at its own doses, on flat faces, and is fitted to no case, but wasn't built blind to any. Growth counted, self-limited or not, at any temperature that the paper tried, unless one foreign solid stayed favoured. The figures are rev-vdW-DF2's. Its new cases are too few for a pass. Of 6 processes that grew the metal, it grew it in 3, but all of those are just old cases with one more dose. In 6 that grew an oxide or a nitride, it grew no metal, but nothing else either. For 7 precursors, its temperatures of decomposition were a mean 219 K from the published ones (42% of the absolute temperature; +162 K with its sign), or 120 K (23%; +40 K) if their carbon can become graphite, against 85 K for guessing their median. Many of the published ones are only upper bounds, and one is disputed. On the old cases, which are no test of the changes, it grew the metal in 19 of the 24 that did (RPBE in 4, and rev-vdW-DF2 in 2 if every adsorbate crowds every other), and wrongly in 3 of the 11 that didn't. It was off by 78 K (16%; +58 K) in 18 lowest reported temperatures of growth, against 47 K for guessing, and by 267 K (50%; +255 K) in 8 of decomposition, or 126 K (24%; +37 K) with graphite, against 86 K. Temperatures outside 50 to 650 °C count as those ends, and without graphite 9 of the 15 precursors didn't decompose below 650 °C. Most of the processes that grew the metal burn the ligands of Ru, Rh or Ir, and none confirms the model's growth from a chloride, or of a silicide or an aluminide.", "Against the tabulated enthalpies of 26 whole reactions of 12 precursors (halides, carbonyls and RuO₄), for each molecule of precursor, the mean absolute error was 1.57 eV (47% of the mean size) in rev-vdW-DF2, 1.59 (47%) in r²SCAN+rVV10, 1.94 (57%) in optB88-vdW and 1.76 (52%) in RPBE. Every one was too far uphill in every method, so the methods' spread doesn't show this error. VASP repeated three of them in all but RPBE, and was a further 0.05 to 0.36 eV uphill (2% to 13% of the error). In rev-vdW-DF2, 93 differences between them of over 0.3 eV (5.1 on average) were 15% off, and 95% had the right sign. So rev-vdW-DF2 missed our pass mark (0.5 eV and 15%). For 3 that burn two precursors' ligands, the mean absolute error was 5.53 eV (8.9% of the mean size) in rev-vdW-DF2, 4.46 (7.1%) in r²SCAN+rVV10, 5.67 (9.1%) in optB88-vdW and 4.88 (7.8%) in RPBE. So rev-vdW-DF2 missed our pass mark (the same).", "Against 15 barriers of small molecules on Ru, Rh, Ir and NiAl, derived from measurements (three are those of functionals that match molecular beams, one of them RPBE), the mean absolute error was 0.41 eV (46% of the mean size) in rev-vdW-DF2, 0.50 (55%) in r²SCAN+rVV10, 0.35 (39%) in optB88-vdW and 0.16 (18%) in RPBE. On average rev-vdW-DF2 put the 7 from the gas 0.56 eV (77%) too low, the 5 splittings on the surface 0.29 eV (31%) too low and the 3 recombinations 0.28 eV (22%) too high. In rev-vdW-DF2, 29 differences between them of over 0.2 eV (0.87 on average) were 58% off, and 86% had the right sign. So rev-vdW-DF2 missed our pass mark (0.2 eV and 25%, with differences under 50% off and 85% right in sign). RPBE met it. Trends between faces are barely tested. No measured case had a halogen, a precursor or a large ligand, or was on Mo or a silicide.", "Against 9 binding energies of H, O and small molecules on Ru, Rh and Ir, derived from measurements, the mean absolute error was 0.33 eV (29% of the mean size) in rev-vdW-DF2, 0.49 (43%) in r²SCAN+rVV10, 0.33 (29%) in optB88-vdW and 0.29 (25%) in RPBE. In rev-vdW-DF2, all of them were too strong. RPBE's error is mostly that of NH₃ and two alkanes, which it binds too weakly or not at all. In rev-vdW-DF2, 7 differences between them of over 0.2 eV (0.61 on average) were 25% off, and 100% had the right sign. So rev-vdW-DF2 missed our pass mark (0.2 eV and 25%, with differences under 50% off and 85% right in sign). Trends between faces are barely tested. No measured case had a halogen, a precursor or a large ligand, or was on Mo or a compound."], "this_network": {"fragments": 47, "steps": {"with a saddle": 51, "with no saddle on their lowest proposed path": 3, "with an estimated top": 2, "dropped, since a fragment of theirs falls apart by itself": 2}, "layers": 9}, "how_steps_are_given": "Each functional's list is the reaction energy and the barrier (electronic, in eV), and log10 of the rate constant per second at 200, 300 and 400 °C. All are for the bare face, and count from reactants that lie apart, so crowding changes them. A rate is the constant times each reactant's coverage, and a landing's is for one site at its dose's pressure. The bonds and the prefactor are rev-vdW-DF2's, and the prefactor goes with the electronic barrier at 300 °C. The lists of fastest steps rank only scissions, chosen transfers and desorption, and not additions or most other reverse steps, which may be faster.", "cycle": {"simulation": "rev-vdW-DF2's at 600 °C", "outcome": "self-limited growth, with solid Rh2P favoured", "its last cycle's balance for each Rh atom, to two figures, without traces but with side reactions, which an endless supply of gas can make huge": "RhH(PF3)4(g) + 3.4 AlCl3(g) + 6.8 H2(g) → 0.94 RhAl(s) + 0.063 Rh(s) + 1.7 AlF3(g) + 0.7 AlCl(g) + 2.2 PF3(g) + 9.4 HCl(g) + 1.8 PH3(g)", "route": "One closed route along that cycle's net flows, for one unit of RhAl. Others run beside it, so its net reaction needn't be the balance.", "net": {"reaction": "RhH(PF3)4(g) + AlCl3(g) + H2(g) → RhAl(s) + 4 PF3(g) + 3 HCl(g)", "electronic energy, and free energy at 200, 300 and 400 °C with each gas at 1 bar, in eV": {"rev-vdW-DF2": [2.75, -0.35, -0.94, -1.53], "r²SCAN+rVV10": [3.59, 0.49, -0.1, -0.69], "optB88-vdW": [2.97, -0.13, -0.72, -1.3], "RPBE": [2.31, -0.79, -1.39, -1.97]}, "agreement": "The functionals agree on the sign at 300 °C, where they differ by up to 1.29 eV, or 164% of its mean size.", "by_other_methods": {"about": "Enthalpy at 298 K, partly from measurement. The gases and the solid's free atoms are in each method, in Gaussians, with rev-vdW-DF2's vibrations. The atoms condense by their elements' measured enthalpies of sublimation (CRC Handbook, 2000), and a compound forms from its elements in rev-vdW-DF2. It has no spin–orbit coupling, whose lowering of a heavy atom would put deposition further downhill. No rate or simulation uses it. Against the tabulated enthalpies of 12 reductions of gaseous halides and oxides by H₂, the mean absolute error was 0.46 eV (20% of the mean size) in ωB97M-V, 0.55 (23%) in ωB97M(2) and 0.35 (15%) in CCSD(T). So ωB97M-V missed our pass mark (0.5 eV and 15%). On the 26 reactions by which the slabs' methods were checked, the mean absolute error was 0.72 eV (21% of the mean size) in ωB97M-V, 0.85 (25%) in ωB97M(2) and 0.32 (9.4%) in CCSD(T). On the 3 that burn ligands, the mean absolute error was 1.68 eV (2.7% of the mean size) in ωB97M-V, 1.68 (2.7%) in ωB97M(2) and 0.32 (2.1%) in CCSD(T) (on the 1 that gave a value). No scored case had Rh or Ir.", "enthalpy_at_25_°C_eV": {"CCSD(T)": 2.89, "ωB97M-V": 2.51, "ωB97M(2)": 3.1}}}, "doses": [{"dose": "RhH(PF3)4", "sum": "RhH(PF3)4(g) → Rh* + 4 PF3(g) + 1/2 H2(g)", "steps": [{"step": "RhH(PF3)4(g) → RhH(PF3)4*", "rev-vdW-DF2": [-0.58, 0.0, 3.6, 3.5, 3.0], "r²SCAN+rVV10": [-0.72, 0.0, 3.6, 3.5, 3.5], "optB88-vdW": [-0.78, 0.0, 3.6, 3.5, 3.5], "RPBE": [0.34, 0.34, -5.3, -4.5, -3.8]}, {"step": "RhH(PF3)4* → Rh(PF3)4* + H*", "note": "In DFT further bonds parted beyond its top.", "rev-vdW-DF2": [-1.43, 0.23, 10.8, 11.1, 11.3], "r²SCAN+rVV10": [-1.75, 0.07, 12.5, 12.5, 12.5], "optB88-vdW": [-1.25, 0.27, 10.4, 10.8, 11.1], "RPBE": [-0.11, 0.84, 4.3, 5.7, 6.8], "bonds_at_the_saddle": "Rh–H 2.16 Å", "log10_prefactor": 13.1}, {"step": "Rh(PF3)4* → Rh(PF3)3* + PF3*", "rev-vdW-DF2": [-1.86, 0.06, 11.0, 11.2, 11.3], "r²SCAN+rVV10": [-2.03, 0.0, 11.8, 11.8, 11.8], "optB88-vdW": [-1.87, 0.01, 11.6, 11.7, 11.7], "RPBE": [-2.27, 0.0, 12.7, 12.5, 12.4], "bonds_at_the_saddle": "Rh–P 3.00 Å", "log10_prefactor": 11.7}, {"step": "Rh(PF3)3* → Rh(PF3)2* + PF3*", "rev-vdW-DF2": [-0.77, 0.57, 6.3, 7.4, 8.1], "r²SCAN+rVV10": [-0.8, 0.67, 5.3, 6.5, 7.4], "optB88-vdW": [-0.73, 0.57, 6.3, 7.3, 8.1], "RPBE": [-0.85, 0.62, 5.8, 7.0, 7.8], "bonds_at_the_saddle": "Rh–P 2.35 Å", "log10_prefactor": 12.4}, {"step": "Rh(PF3)2* → Rh(PF3)* + PF3*", "rev-vdW-DF2": [0.05, 0.62, 6.0, 7.1, 7.9], "r²SCAN+rVV10": [-0.02, 0.59, 6.3, 7.3, 8.1], "optB88-vdW": [0.08, 0.68, 5.3, 6.6, 7.4], "RPBE": [-0.01, 0.83, 3.8, 5.3, 6.3], "bonds_at_the_saddle": "Rh–P 2.85 Å", "log10_prefactor": 12.5}, {"step": "Rh(PF3)* → Rh* + PF3*", "rev-vdW-DF2": [0.05, 1.03, 1.5, 3.4, 4.7], "r²SCAN+rVV10": [-0.01, 0.97, 2.1, 3.9, 5.1], "optB88-vdW": [0.07, 1.04, 1.3, 3.2, 4.6], "RPBE": [0.07, 1.08, 0.8, 2.9, 4.3], "bonds_at_the_saddle": "Rh–P 3.48 Å", "log10_prefactor": 12.4}, {"step": "PF3* → PF3(g)", "times": "4", "rev-vdW-DF2": [1.74, 1.74, -1.0, 2.0, 4.1], "r²SCAN+rVV10": [2.14, 2.14, -5.3, -1.6, 1.1], "optB88-vdW": [1.7, 1.7, -0.6, 2.3, 4.4], "RPBE": [1.19, 1.19, 4.8, 6.8, 8.2], "log10_prefactor": 17.3}, {"step": "2 H* → H2*", "times": "1/2", "rev-vdW-DF2": [0.47, 0.48, 7.8, 8.9, 9.7], "r²SCAN+rVV10": [0.49, 0.49, 7.6, 8.8, 9.6], "optB88-vdW": [0.45, 0.48, 8.0, 9.1, 9.9], "RPBE": [0.43, 0.45, 8.3, 9.3, 10.0], "bonds_at_the_saddle": "H–H 1.18 Å", "log10_prefactor": 13.2}, {"step": "H2* → H2(g)", "times": "1/2", "rev-vdW-DF2": [0.52, 0.52, 9.4, 10.3, 10.9], "r²SCAN+rVV10": [0.71, 0.71, 7.3, 8.5, 9.4], "optB88-vdW": [0.41, 0.41, 10.5, 11.2, 11.6], "RPBE": [0.3, 0.3, 11.7, 12.1, 12.5], "log10_prefactor": 14.8}]}, {"dose": "AlCl3", "sum": "AlCl3(g) + Rh* → RhAl(s) + 3 Cl*", "steps": [{"step": "AlCl3(g) → AlCl3*", "rev-vdW-DF2": [-1.94, 0.0, 4.0, 4.7, 4.8], "r²SCAN+rVV10": [-2.15, 0.0, 3.1, 4.2, 4.7], "optB88-vdW": [-1.94, 0.0, 3.8, 4.7, 4.8], "RPBE": [-0.94, 0.0, 4.8, 4.8, 4.8]}, {"step": "AlCl3* → AlCl2* + Cl*, with no saddle by assumption", "note": "Many starts of AlCl3* fell apart as they relaxed on the learned potential PET-MAD, so the simulation lets it split and rejoin with no saddle, beside any path that has one. DFT didn't test that.", "reaction_energy_eV": {"rev-vdW-DF2": -0.16, "r²SCAN+rVV10": -0.18, "optB88-vdW": -0.12, "RPBE": -0.13}}, {"step": "AlCl2* → AlCl* + Cl*", "rev-vdW-DF2": [-0.09, 0.13, 11.2, 11.4, 11.6], "r²SCAN+rVV10": [-0.19, 0.08, 11.7, 11.9, 12.0], "optB88-vdW": [-0.02, 0.17, 10.9, 11.2, 11.4], "RPBE": [0.03, 0.21, 10.4, 10.8, 11.1], "bonds_at_the_saddle": "Al–Cl 2.70 Å", "log10_prefactor": 12.6}, {"step": "AlCl* → Al* + Cl*", "rev-vdW-DF2": [0.78, 0.94, 2.5, 4.2, 5.4], "r²SCAN+rVV10": [0.82, 1.05, 1.3, 3.3, 4.6], "optB88-vdW": [0.82, 0.96, 2.2, 4.0, 5.3], "RPBE": [1.17, 1.28, -1.1, 1.3, 2.9], "bonds_at_the_saddle": "Al–Cl 2.81 Å", "log10_prefactor": 12.5}, {"step": "Rh* → Rh(s)", "reaction_energy_eV": {"rev-vdW-DF2": -1.04, "r²SCAN+rVV10": -1.07, "optB88-vdW": -0.93, "RPBE": -0.76}}, {"step": "Rh(s) + Al* → RhAl(s)", "reaction_energy_eV": {"rev-vdW-DF2": -1.54, "r²SCAN+rVV10": -1.76, "optB88-vdW": -1.51, "RPBE": -1.76}}]}, {"dose": "H2", "sum": "3/2 H2(g) + 3 Cl* → 3 HCl(g)", "steps": [{"step": "H2(g) → H2*", "times": "3/2", "rev-vdW-DF2": [-0.52, 0.0, 5.8, 5.7, 5.7], "r²SCAN+rVV10": [-0.71, 0.0, 5.8, 5.7, 5.7], "optB88-vdW": [-0.41, 0.0, 5.8, 5.7, 5.7], "RPBE": [-0.3, 0.0, 5.8, 5.7, 5.7]}, {"step": "H2* → 2 H*", "times": "3/2", "rev-vdW-DF2": [-0.47, 0.01, 13.0, 13.1, 13.1], "r²SCAN+rVV10": [-0.49, 0.0, 13.0, 13.1, 13.1], "optB88-vdW": [-0.45, 0.03, 13.0, 13.1, 13.1], "RPBE": [-0.43, 0.02, 13.0, 13.1, 13.1], "bonds_at_the_saddle": "H–H 1.18 Å", "log10_prefactor": 13.2}, {"step": "Cl* + H* → HCl*", "times": "3", "rev-vdW-DF2": [1.51, 1.58, -2.6, 0.3, 2.4], "r²SCAN+rVV10": [1.77, 1.77, -4.4, -1.1, 1.1], "optB88-vdW": [1.45, 1.56, -2.5, 0.4, 2.5], "RPBE": [1.17, 1.42, -0.9, 1.7, 3.5], "bonds_at_the_saddle": "Cl–H 1.52 Å", "log10_prefactor": 14.2}, {"step": "HCl* → HCl(g)", "times": "3", "rev-vdW-DF2": [0.25, 0.25, 11.3, 11.6, 11.9], "r²SCAN+rVV10": [0.26, 0.26, 11.2, 11.6, 11.8], "optB88-vdW": [0.28, 0.28, 10.9, 11.4, 11.6], "RPBE": [-0.01, 0.0, 13.0, 13.1, 13.1], "log10_prefactor": 13.9}]}]}, "competing_reactions": {"fastest_steps_of_each_reactant_and_ligand": {"RhH(PF3)4*": [{"step": "RhH(PF3)4* → RhH(PF3)4(g)", "rev-vdW-DF2": [0.58, 0.58, 12.1, 13.0, 13.1], "r²SCAN+rVV10": [0.72, 0.72, 10.6, 11.8, 12.5], "optB88-vdW": [0.78, 0.78, 10.0, 11.2, 12.1], "RPBE": [-0.34, 0.0, 13.0, 13.1, 13.1], "log10_prefactor": 18.1}, {"step": "RhH(PF3)4* → Rh(PF3)4* + H*", "values": "as above"}, {"step": "RhH(PF3)4* + H* → Rh(PF3)4* + H2*", "rev-vdW-DF2": [-0.96, 0.71, 6.5, 7.7, 8.7], "r²SCAN+rVV10": [-1.26, 0.83, 5.2, 6.7, 7.7], "optB88-vdW": [-0.8, 0.67, 6.9, 8.1, 8.9], "RPBE": [0.31, 0.86, 4.8, 6.4, 7.5], "bonds_at_the_saddle": "Rh–H 2.33 Å, H–H 0.96 Å", "log10_prefactor": 14.0}], "AlCl3*": [{"step": "AlCl3* → AlCl2* + Cl*", "rev-vdW-DF2": [-0.16, 0.0, 12.9, 12.9, 12.8], "r²SCAN+rVV10": [-0.18, 0.0, 13.0, 13.1, 13.1], "optB88-vdW": [-0.12, 0.02, 12.5, 12.5, 12.6], "RPBE": [-0.13, 0.06, 12.2, 12.3, 12.3], "bonds_at_the_saddle": "Al–Cl 2.92 Å", "log10_prefactor": 12.9}, {"step": "AlCl3* → AlCl3(g)", "rev-vdW-DF2": [1.94, 1.94, -3.5, -0.1, 2.3], "r²SCAN+rVV10": [2.15, 2.15, -5.7, -1.9, 0.7], "optB88-vdW": [1.94, 1.94, -3.5, -0.1, 2.2], "RPBE": [0.94, 0.94, 7.1, 8.6, 9.7], "log10_prefactor": 16.9}], "H2*": [{"step": "H2* → 2 H*", "values": "as above"}, {"step": "H2* → H2(g)", "values": "as above"}], "PF3*": [{"step": "PF3* → PF2* + F*", "rev-vdW-DF2": [-0.2, 0.94, 3.8, 5.5, 6.7], "r²SCAN+rVV10": [-0.13, 1.13, 1.7, 3.8, 5.2], "optB88-vdW": [-0.23, 0.86, 4.6, 6.1, 7.2], "RPBE": [-0.15, 1.02, 2.8, 4.7, 6.0], "bonds_at_the_saddle": "P–F 2.62 Å", "log10_prefactor": 13.7}, {"step": "PF3* → PF3(g)", "values": "as above"}]}, "the_precursor_alone": {"about": "One dose and purge of the precursor on the clean face at 400 °C, in rev-vdW-DF2's simulation.", "gases_given_off_less_taken_up_per_nm2": {"RhH(PF3)4(g)": -0.84, "AlF3(g)": 0.56, "H2(g)": 0.35, "HF(g)": 0.14, "PF3(g)": 0.1}, "left_on_each_nm2": {"P*": 3.2, "AlF3*": 2.2, "F*": 0.56, "Rh*": 0.51, "AlF2*": 0.36}, "one_of_its_routes": "4 RhAl(s) + RhH(PF3)4(g) → 5 Rh(s) + 4 AlF3* + 1/2 H2(g) + 4 P*", "steps": [{"step": "RhH(PF3)4(g) → RhH(PF3)4*", "values": "as above"}, {"step": "RhH(PF3)4* → Rh(PF3)4* + H*", "values": "as above"}, {"step": "Rh(PF3)4* → Rh(PF3)3* + PF3*", "values": "as above"}, {"step": "Rh(PF3)3* → Rh(PF3)2* + PF3*", "values": "as above"}, {"step": "Rh(PF3)2* → Rh(PF3)* + PF3*", "values": "as above"}, {"step": "Rh(PF3)* → Rh* + PF3*", "values": "as above"}, {"step": "PF3* → PF2* + F*", "times": "4", "values": "as above"}, {"step": "PF2* → PF* + F*", "times": "4", "rev-vdW-DF2": [0.05, 0.33, 9.8, 10.4, 10.8], "r²SCAN+rVV10": [0.24, 0.4, 9.0, 9.7, 10.3], "optB88-vdW": [-0.12, 0.26, 10.6, 11.0, 11.3], "RPBE": [0.16, 0.41, 8.9, 9.7, 10.2], "bonds_at_the_saddle": "F–P 2.68 Å", "log10_prefactor": 13.3}, {"step": "PF* → F* + P*", "times": "4", "note": "Its top isn't a converged saddle, but is held where a learned potential's was.", "rev-vdW-DF2": [-0.07, 10.2, 10.6, 10.9], "r²SCAN+rVV10": [-0.2, 0.21, 10.2, 10.6, 10.9], "optB88-vdW": [-0.15, 0.26, 9.8, 10.3, 10.6], "RPBE": [-0.15, 0.15, 10.9, 11.2, 11.4], "log10_prefactor": 12.5}, {"step": "2 H* → H2*", "times": "1/2", "values": "as above"}, {"step": "H2* → H2(g)", "times": "1/2", "values": "as above"}, {"step": "Rh* → Rh(s)", "values": "as above"}, {"step": "RhAl(s) → Rh(s) + Al*", "times": "4", "reaction_energy_eV": {"rev-vdW-DF2": 1.54, "r²SCAN+rVV10": 1.76, "optB88-vdW": 1.51, "RPBE": 1.76}}, {"step": "Al* + F* → AlF*", "times": "4", "rev-vdW-DF2": [-1.41, 0.15, 10.7, 11.0, 11.2], "r²SCAN+rVV10": [-1.53, 0.31, 9.0, 9.6, 10.0], "optB88-vdW": [-1.36, 0.13, 10.9, 11.1, 11.3], "RPBE": [-1.56, 0.17, 10.5, 10.8, 11.0], "bonds_at_the_saddle": "Al–F 2.39 Å", "log10_prefactor": 12.3}, {"step": "AlF* + F* → AlF2*", "times": "4", "rev-vdW-DF2": [-0.68, 0.17, 10.5, 10.8, 11.0], "r²SCAN+rVV10": [-0.71, 0.27, 9.4, 9.9, 10.3], "optB88-vdW": [-0.68, 0.15, 10.7, 10.9, 11.1], "RPBE": [-0.6, 0.19, 10.2, 10.6, 10.8], "bonds_at_the_saddle": "Al–F 2.54 Å", "log10_prefactor": 12.3}, {"step": "AlF2* + F* → AlF3*", "times": "4", "rev-vdW-DF2": [-0.57, 0.09, 11.2, 11.4, 11.5], "r²SCAN+rVV10": [-0.64, 0.08, 11.2, 11.4, 11.5], "optB88-vdW": [-0.59, 0.08, 11.3, 11.4, 11.5], "RPBE": [-0.5, 0.12, 10.8, 11.1, 11.2], "bonds_at_the_saddle": "Al–F 3.06 Å", "log10_prefactor": 12.1}]}, "by_thermodynamics": {"about": "Each reactant's most favourable overall reaction by itself or with the film, whatever its rate, among the calculated solids and this network's gases, by rev-vdW-DF2's free energy at 300 °C.", "RhH(PF3)4": {"reaction": "4 RhAl(s) + RhH(PF3)4(g) → 4 AlF3(s) + 2 Rh2P(s) + RhP2(s) + 1/2 H2(g)", "electronic energy, and free energy at 200, 300 and 400 °C with each gas at 1 bar, in eV": {"rev-vdW-DF2": [-17.43, -15.93, -15.61, -15.31], "r²SCAN+rVV10": [-18.99, -17.49, -17.17, -16.87], "optB88-vdW": [-18.78, -17.27, -16.96, -16.65], "RPBE": [-13.22, -11.72, -11.4, -11.1]}, "agreement": "The functionals agree on the sign at 300 °C, where they differ by up to 5.77 eV, or 38% of its mean size."}, "AlCl3": {"reaction": "AlCl3(g) → 1/2 [AlCl3]2(g)", "electronic energy, and free energy at 200, 300 and 400 °C with each gas at 1 bar, in eV": {"rev-vdW-DF2": [-0.63, -0.14, -0.06], "r²SCAN+rVV10": [-0.72, -0.3, -0.23, -0.15], "optB88-vdW": [-0.65, -0.24, -0.16, -0.08], "RPBE": [-0.46, -0.05, 0.03, 0.11]}}, "H2": "none"}, "decomposition_in_the_gas": {"method": "Single points in Gaussian bases in our DFT code, on PBE0-D3(BJ) structures, for the single steps that a search with the learned potential OrbMol-v2 found likeliest. Saddles have transition-state theory's rates, and bonds that break without one a ceiling, from rejoining at every collision. The rates are for 10 Pa of the vapour in 100 Pa of N2, and are forward ones alone, so less is lost where the products rejoin. Surfaces, chains and routes of several steps aren't counted, and can be far faster. Against 5 measured rates of silanes' and aluminium alkyls' eliminations at high pressure, the rates were off by a mean factor of 18.1 in ωB97M-V, 19.8 in PBE0-D3(BJ) and 86.0 in r²SCAN-D4. As free-energy barriers, in ωB97M-V, 8 differences between them of over 0.2 eV (0.68 on average) were 29% off, and 100% had the right sign. So ωB97M-V missed our pass mark (tenfold, with differences under 50% off and 85% right in sign). No transition metal's rate was checked, nor the slowing at low pressure. These rates aren't in the simulation.", "RhH(PF3)4": {"fastest_at_400_°C": "RhH(PF3)4 → RhH(PF3)3 + PF3", "log10 of a ceiling on the calculated channels' forward rate per second at 200, 300 and 400 °C": {"ωB97M-V": [5.9, 6.6, 6.8], "PBE0-D3(BJ)": [5.0, 6.5, 6.7], "r²SCAN-D4": [4.2, 6.3, 6.7], "ωB97M(2)": [4.5, 6.4, 6.7], "CCSD(T)": [5.4, 6.5, 6.7]}}, "AlCl3": {"fastest_at_400_°C": "AlCl3 → AlCl2 + Cl", "log10 of a ceiling on the calculated channels' forward rate per second at 200, 300 and 400 °C": {"ωB97M-V": [-40.4, -30.4, -24.0], "PBE0-D3(BJ)": [-38.6, -28.8, -22.6], "r²SCAN-D4": [-38.8, -29.1, -22.9], "ωB97M(2)": [-39.3, -29.6, -23.4], "CCSD(T)": [-39.3, -29.6, -23.4]}, "notes_on_the_results": {"doubts": ["The splitting of Al2Cl6 isn't counted as decomposition. In ωB97M-V, 0.134% of the formula units in 10 Pa are single AlCl3 at 100 °C, and 99.8% at 400 °C. The total lacks their reactions with each other, and the oligomers' own channels."]}}, "H2": {"fastest_at_400_°C": "H2 → 2 H", "log10 of a ceiling on the calculated channels' forward rate per second at 200, 300 and 400 °C": {"ωB97M-V": [-39.8, -31.6, -25.8], "PBE0-D3(BJ)": [-38.0, -30.1, -24.5], "r²SCAN-D4": [-39.4, -31.3, -25.6], "ωB97M(2)": [-39.8, -31.6, -25.8], "CCSD(T)": [-40.2, -31.9, -26.1]}}}}, "simulated_growth": {"about": "Simulated every 25 °C. Growth is the metal's atoms a nm² in the last cycle, and counts from 0.15. It's unlimited, as in chemical vapour deposition, if it's over 30 or if a dose of the precursor by itself still deposits over a quarter as much after 200 to 1,900 s of it, on the shared steps, which lack any traps or routes that this cycle's add. That deposit may then still be changing, by tenfold or more. What one reactant deposits otherwise is named at about that share, and etching is a net loss of the metal. Such rates assume an endless supply of gas. Self-limited growth needn't be saturated, since the cycle may clear the residues that stop a reactant by itself. A window is where growth is self-limited, the metal's share of the deposit is within 9 at.% of the film's, the precursor doesn't go on depositing with its residues, and no foreign solid is named. One is named only if it's favoured at the end of every dose (in unlimited growth, of the precursor's), among the elements and the incomplete set of compounds, nearly all binary, that were calculated. The face also has to hold over one atom a nm² of each of its foreign elements, even if only in whole ligands, so a solid may be favoured within a window too. Of several, the one that gains most for each of its atoms is named, though another may be more stable. Wherever growth passed those tests as self-limited, up to five cycles were also run with the precursor's dose 100 times as long, and likewise with that of any co-reactant with Al or Zn. The precursor's part of a deposit is its metal, and that co-reactant's is all the rest. Unless that part was then under 4.5 atoms a nm², or under 7.5 times the usual growth, whole runs followed with the dose 10 and 100 times as long, and one that swings gives its mean. A rise from one length to the next is steep if each usual dose's length adds over 0.15 atoms a nm², and over a quarter of the usual growth. Growth doesn't count as self-limited where that part passes 45 atoms a nm² (80 for the precursor on a metal, with a co-reactant of Si or B, or with one of Al or Zn where the precursor alone deposits under 0.15) with or after a steep rise, even if it then levels off. Where the hundredfold dose gave under 45, but over 13.5 and over 22.5 times the usual growth, a dose 1,000 times as long was run too, which counts only if its own rise is steep. All those runs start from the clean face, which a longer dose can poison sooner, so a rise can be missed. The amounts are given up to 400 °C, and not for the further runs. All four functionals put every checked deposition from a halide, a carbonyl or RuO4 too far uphill, by about half of its enthalpy's mean size, so a lack of growth, or etching, may be false even where they agree.", "doubt": "Any metal from the precursor by itself grows at this compound face's rates, though it would soon cover the face, so such growth may be false. AlCl2F or AlF3 leaves as fast as its vapour pressure in the model allows at 375 °C in rev-vdW-DF2; 175 and 525 to 575 °C in r²SCAN+rVV10; 150 and 425 to 450 °C in optB88-vdW. That rate is an upper bound, and the pressure can be several powers of ten off, so any etching, onset or end of growth there is unsure. Growth counts as self-limited at 625 to 650 °C in r²SCAN+rVV10, though it's unlimited at a lower temperature. Only thresholds tell the two apart, so it may still rise in step with the dose.", "rev-vdW-DF2": {"°C": [100, 150, 200, 250, 300, 350, 400], "Rh in a cycle": [0, 0, 0, 0.0086, 0.014, 0.023, 0.035], "Al in a cycle": [0, 0.022, 0, 0.0086, 0.014, 0.023, 0.035], "Rh from the precursor alone": [0, 0, 0.013, 0.029, 0.03, 0.028, 0.028], "at_400_°C_where_the_cycles_give_no_growth": {"left_on_each_nm2": {"P*": 7.9, "AlCl*": 3.6, "Al*": 0.1}, "most_limiting_step": "RhH(PF3)4* → Rh(PF3)4* + H*, in the dose and purge of RhH(PF3)4. Its barrier on the bare face is 0.23 eV. Made ten times faster both ways, it raises the growth a few cycles later from 0.035 to 0.24, the most of 15 tried that pile up no residue. Over the last 20 of 200 more cycles the mean growth is 0.24 with that haste, and 0.035 without."}}, "r²SCAN+rVV10": {"outcomes": {"50 °C": "no growth of RhAl, with solid Rh2P favoured", "75 °C": "self-limited growth, off the film's composition, with solid Rh2P favoured", "100 to 175 °C": "no growth of RhAl, with solid Rh2P favoured", "200 °C": "unlimited growth, off the film's composition, with solid Rh2P favoured", "225 to 300 °C": "unlimited growth, with solid Rh2P favoured", "325 to 450 °C": "unlimited growth, with solid RhP2 favoured", "475 °C": "unlimited growth, with solid RhP2 favoured; the precursor by itself deposits more if its residues can form Rh2P", "500 to 550 °C": "unlimited growth, with solid Rh2P favoured; the precursor by itself deposits more if its residues can form Rh2P", "575 to 600 °C": "growth, with solid Rh2P favoured; the deposit rises steeply with a longer dose of RhH(PF3)4, to several layers; the precursor by itself deposits more if its residues can form Rh2P", "625 to 650 °C": "self-limited growth, with solid Rh2P favoured; the precursor by itself deposits more if its residues can form Rh2P"}, "°C": [100, 150, 200, 250, 300, 350, 400], "Rh in a cycle": [0.085, 0.13, 0.16, 0.2, 0.24, 0.29, 0.35], "Al in a cycle": [0, 0, 0.068, 0.2, 0.24, 0.29, 0.35], "Rh from the precursor alone": [0.1, 0.12, 0.18, 0.27, 0.36, 0.33, 0.33], "still_changing_in_the_last_cycle": "100 °C", "earlier_cycles_that_did_grow_where_the_last_doesn't,_if_ten_or_more": {"100 °C": 20, "175 °C": 38}, "at_50_°C_where_the_cycles_give_no_growth": {"left_on_each_nm2": {"H*": 6.0, "PF3*": 2.2, "Cl*": 1.9, "RhH(PF3)*": 1.0}, "most_limiting_step": "RhH(PF3)4* → Rh(PF3)4* + H*, in the dose and purge of RhH(PF3)4. Its barrier on the bare face is 0.07 eV. Made ten times faster both ways, it raises the growth a few cycles later from 0.12 to 0.19, the most of 10 tried that pile up no residue. Over the last 20 of 200 more cycles the mean growth is 0.25 with that haste, and 0.12 without."}}, "optB88-vdW": {"°C": [100, 150, 200, 250, 300, 350, 400], "Rh in a cycle": [0, 0, 0, 0.0092, 0.017, 0.027, 0.044], "Al in a cycle": [0, 0, 0, 0.0092, 0.017, 0.027, 0.044], "Rh from the precursor alone": [0, 0, 0.0078, 0.019, 0.035, 0.054, 0.03], "still_changing_in_the_last_cycle": "175 °C", "at_400_°C_where_the_cycles_give_no_growth": {"left_on_each_nm2": {"P*": 7.9, "AlCl*": 2.1}, "most_limiting_step": "RhH(PF3)4* → Rh(PF3)4* + H*, in the dose and purge of RhH(PF3)4. Its barrier on the bare face is 0.27 eV. Made ten times faster both ways, it raises the growth a few cycles later from 0.044 to 0.2, the most of 16 tried that pile up no residue. Over the last 20 of 200 more cycles the mean growth is 0.2 with that haste, and 0.044 without."}}, "RPBE": {"outcomes": {"50 to 650 °C": "no growth of RhAl"}, "°C": [100, 150, 200, 250, 300, 350, 400], "Rh in a cycle": [0, 0, 0, 0, 0, 0, 0], "Al in a cycle": [0, 0, 0, 0, 0, 0, 0], "Rh from the precursor alone": [0, 0, 0, 0, 0, 0, 0], "still_changing_in_the_last_cycle": "550 °C", "where_the_film_loses_almost_only_Al,_which_can't_last": "575 to 600 °C", "at_400_°C_where_the_cycles_give_no_growth": {"left_on_each_nm2": {}}}, "rev-vdW-DF2, if every adsorbate crowds every other": {"50 °C": "no growth of RhAl, with solid AlF3 favoured", "75 to 100 °C": "no growth of RhAl, with solid Rh2P favoured", "125 °C": "no growth of RhAl", "150 to 500 °C": "no growth of RhAl, with solid Rh2P favoured", "525 to 650 °C": "self-limited growth, off the film's composition, with solid Rh2P favoured"}, "rev-vdW-DF2, if a metal atom can join or leave the film with one halogen, as at a kink": {"50 to 150 °C": "no growth of RhAl, with solid Rh2P favoured", "175 to 250 °C": "no growth of RhAl, with solid RhP2 favoured", "275 to 500 °C": "no growth of RhAl", "525 to 575 °C": "no growth of RhAl, with solid Rh2P favoured", "600 °C": "self-limited growth, with solid Rh2P favoured", "625 to 650 °C": "self-limited growth, off the film's composition, with solid Rh2P favoured"}}, "one_simulated_cycle": {"about": "Cycle 96 of rev-vdW-DF2's simulation at 600 °C, on each nm². Only the largest amounts are given.", "doses": [{"dose": "RhH(PF3)4", "gases_given_off_less_taken_up": {"PF3(g)": 0.37, "AlF3(g)": 0.28, "RhH(PF3)4(g)": -0.16, "H2(g)": 0.081}, "left_after_its_purge": {"P*": 8.0, "Rh*": 1.1}, "change_in_solids": {"Rh(s)": 0.35, "RhAl(s)": -0.28}}, {"dose": "AlCl3", "gases_given_off_less_taken_up": {"AlCl3(g)": -0.55, "AlCl(g)": 0.11}, "left_after_its_purge": {"P*": 8.0, "Cl*": 1.5, "Rh*": 1.0}, "change_in_solids": {"RhAl(s)": 0.44, "Rh(s)": -0.34}}, {"dose": "H2", "gases_given_off_less_taken_up": {"HCl(g)": 1.5, "H2(g)": -1.2, "PH3(g)": 0.28}, "left_after_its_purge": {"P*": 7.7, "Rh*": 1.0}, "change_in_solids": {}}]}, "simulated_window_up_to_400_°C": {"rev-vdW-DF2": "none", "r²SCAN+rVV10": "none", "optB88-vdW": "none", "RPBE": "none", "agreement": "No functional has one.", "rev-vdW-DF2, if every adsorbate crowds every other": "none", "rev-vdW-DF2, if a metal atom can join or leave the film with one halogen, as at a kink": "none", "self-limited growth, without the window's other conditions": {"rev-vdW-DF2": "none", "r²SCAN+rVV10": "75 °C", "optB88-vdW": "none", "RPBE": "none"}}}